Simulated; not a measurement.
{"formula": "TiRh3", "space_group": "Pm-3m", "property": "sound speeds, the Debye temperature, and rough estimates of the thermal conductivity", "method": {"name": "Christoffel's equation for sound, starting from the crystal as relaxed in revTPSS", "program": "VASP 6.6.1", "run_in": "revTPSS", "by_quantity": ["Debye temperature, longitudinal speed of sound, transverse speed of sound: revTPSS, from the elastic constants"], "in_general": "The elastic constants, from strained cells in the ground state's own method, give the speeds and the Debye temperature. Cahill's model gives the conductivity of a glass, and Slack's formula a rough one for the crystal, with no scattering calculated and the anharmonicity guessed from Poisson's ratio. In our test on 51 measured crystals, with r²SCAN's elastic constants, Slack's was typically off by a factor of 2.6, either way. The ground state's own program gives the stresses. Our own scripts fit the elastic constants to them, and apply the published formulas."}, "structure": {"cell": {"a": 3.805}, "sites": [["Ti", "1a", 0, 0, 0], ["Rh", "3c", 0, 0.5, 0.5]], "relaxed_in": "revTPSS", "starting_structure": "a measured one from the Crystallography Open Database"}, "values": {"longitudinal_sound_speed_of_a_polycrystal_in_km/s": 6.53, "shear_sound_speed_of_a_polycrystal_in_km/s": 3.7, "Debye_mean_of_the_sound_speeds_in_km/s": 4.08, "highest_sound_speed_in_any_direction_in_km/s": 6.95, "lowest_sound_speed_in_any_direction_in_km/s": 3.02, "acoustic_impedance_of_a_polycrystal_in_MRayl": 70.1, "Debye_temperature_from_the_elastic_constants_in_K": 507, "least_lattice_thermal_conductivity_at_300_K_by_Cahill's_model_in_W/(m_K)": 1.13, "lattice_thermal_conductivity_at_300_K_by_Slack's_formula_in_W/(m_K)": null}, "notes_on_the_results": {"notes": ["Sound, from the elastic constants by VASP's revTPSS: in a polycrystal 6.53 km/s lengthwise and 3.70 in shear, from a bulk modulus of 261 GPa, a shear modulus of 147 GPa and a density of 10.74 g/cm³. Its acoustic impedance is 70.1 MRayl.", "The three waves' speeds in km/s are 6.04, 4.25 and 4.25 along a. Over all directions they range from 3.02 to 6.95.", "Debye temperature: 507 K, from a mean speed of 4.08 km/s, which is over the single crystal's directions and weights the slowest waves most.", "Cahill's model gives 1.13 W/(m K) at 300 K for the conductivity that its lattice would have as a glass, which is roughly the least that it could have.", "In revTPSS it is a metal, whose electrons carry and scatter heat, so Slack's estimate is left out."]}, "run_times": {"this_calculation": ["The learned potential PET-OMat, finite-difference Hessian to precondition DFT's relaxation, 2 runs (4 atoms): 1 s each on 4 vCPUs (AMD EPYC).", "VASP, revTPSS relaxation in a fixed cell for the elastic constants, 2 runs (4 atoms, 19×19×19 k-mesh, 1 step): 5.4 to 7.5 min each on 32 vCPUs (AMD EPYC).", "Together these used 6.9 vCPU-hours."]}}